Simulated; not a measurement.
{"formula": "Na2ZnGe2Se6", "space_group": "I4/mcm", "property": "an insulator's quasiparticle gap, as photoemission measures it", "method": {"name": "a repeat of G₀W₀, starting from the crystal as relaxed in r²SCAN+rVV10", "program": "VASP 6.6.1", "settings": {"start": "r²SCAN"}, "as_run": ["G₀W₀ was repeated only on a coarser k-mesh and with the smaller bases, with no estimate of the repeat's own error. The corrections for finer meshes and for the largest basis are our DFT code's in both results, and are unchecked."], "by_quantity": ["band gap, least direct gap: G₀W₀ from r²SCAN"], "the_first_calculation_in_general": "One step of many-body perturbation theory corrects a starting functional's band edges for screened exchange and correlation. Excitons, phonons and spin–orbit coupling, which usually lower absorption edges, are left out. Started from r²SCAN it averaged 0.1 eV above 24 simple solids' measured gaps, and started from HSE06 0.3, scattering by 0.2. From r²SCAN, shallow filled d levels left gaps too narrow, by 1.4 eV in CuCl and 0.5 in ZnO, probably partly because our basis is incomplete. Our DFT code calculates the quasiparticle levels. Our own scripts extrapolate them in plane waves and k-points, interpolate the corrections onto the crystal's denser bands, and for heavy atoms may estimate spin–orbit coupling from its effect in r²SCAN."}, "notes": ["VASP repeated G₀W₀ from r²SCAN on the ground state's structure, with its own PAW files, on 1 k-point. A band edge lies off that mesh, so the two codes are taken to differ there as they do on it. VASP also repeated the runs that extrapolate the basis, up to a cutoff of 165 eV in the screening, on a coarse mesh. The corrections for finer meshes and higher cutoffs are our DFT code's."], "caution": "Some of these results are doubtful; see the notes after them.", "values": {"band_gap_by_G₀W₀_from_r²SCAN_in_eV": 2.81, "least_direct_gap_by_G₀W₀_from_r²SCAN_in_eV": 2.97, "excess_of_the_least_direct_gap_over_the_band_gap_by_G₀W₀_from_r²SCAN_in_eV": 0.17}, "structure": {"cell": {"a": 7.745, "c": 18.72}, "sites": [["Na", "8f", 0, 0, 0.1163], ["Zn", "4b", 0, 0.5, 0.25], ["Ge", "8g", 0, 0.5, 0.0857], ["Se", "8h", 0.164, 0.664, 0], ["Se", "16l", 0.1691, 0.6691, 0.3379]], "relaxed_in": "r²SCAN+rVV10", "starting_structure": "a measured one from the Crystallography Open Database"}, "notes_on_the_results": {"notes": ["Band gap by G₀W₀: 2.81 eV with VASP's runs in place of those of our DFT code, against 2.77 from our DFT code alone. The least direct gap is 2.97 eV, against 2.94.", "G₀W₀ was repeated only on a coarser k-mesh and with the smaller bases, with no estimate of the repeat's own error. The corrections for finer meshes and for the largest basis are our DFT code's in both results, and are unchecked."]}, "run_times": {"this_calculation": ["VASP, G₀W₀@r²SCAN quasiparticle energies with their ground state (22 atoms, 1 k-point, 1,504 bands, 100 eV screening cutoff): 17 min on 16 vCPUs (Intel Xeon).", "VASP, G₀W₀@r²SCAN quasiparticle energies with their ground state, 2 runs (22 atoms, 1 k-point): 9.7 min (1,620 bands, 105 eV screening cutoff) and 32 min (2,940 bands, 165 eV screening cutoff) on 60 vCPUs.", "Together these used 46 vCPU-hours."]}}